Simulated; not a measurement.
{"formula": "K2GeTe3O12", "space_group": "R-3m", "property": "spin–orbit splittings at the band edges", "method": {"name": "r²SCAN with spin–orbit coupling", "program": "dft", "known_error": "In our tests on 11 semiconductors with no atom heavier than tellurium, r²SCAN's split-off energies were typically 5% under the measured ones (in Carrier and Wei, arXiv:cond-mat/0403409), while its gaps are usually too narrow, and its spin splittings have had only one test against measurement (Sakano et al., arXiv:1205.3005)."}, "notes": ["The bands, and so the gap, were made self-consistent with spin–orbit coupling, with no atom moved.", "The crystal has an inversion, which with time reversal keeps every level twofold, so no band's spins are split.", "Coordinates of k are in the reciprocal axes of the conventional cell.", "The remaining notes are on the crystal's structure and ground state.", "The gap in r²SCAN is typically 20 to 30% too narrow, by our tests."], "values": {"r²SCAN_gap_without_the_coupling_eV": 1.64, "r²SCAN_gap_with_the_coupling_eV": 1.65, "valence_top_at": "near k = (0.28, 0, 1.36)", "conduction_bottom_at": "Γ", "valence_spin_splitting_meV": 0, "valence_spin_splitting_coefficient_α_eV_Å": 0, "conduction_spin_splitting_meV": 0, "conduction_spin_splitting_coefficient_α_eV_Å": 0}, "structure": {"cell": {"a": 7.138, "c": 16.85}, "sites": [["K", "6c", 0, 0, 0.3654], ["Ge", "3a", 0, 0, 0], ["Te", "9d", 0.5, 0, 0.5], ["O", "18h", 0.1288, 0.8712, 0.9409], ["O", "18h", 0.1317, 0.8683, 0.1953]], "relaxed_in": "r²SCAN", "starting_structure": "a guess, made by putting other elements into another crystal's structure, and relaxing or resizing it with learned potentials"}, "ground_state": {"method": "r²SCAN", "program": "dft", "energy_above_hull_meV_per_atom": 0, "magnetic_order": "none"}, "notes_on_the_results": {"notes": ["Without the coupling, neither edge is a threefold level that lies clear of the other bands, so no split-off energy is given."]}, "run_times": {"this_property": ["r²SCAN+SOC single point with band energies (18 atoms, 50 k-points, with a search for the band edges over many further k-points): 21 s on 16 vCPUs (Intel Xeon)."]}}